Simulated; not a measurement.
{"formula": "Ni3ZnC", "space_group": "Pm-3m", "property": "optical response and colour of a metal", "method": {"name": "r²SCAN", "program": "dft", "known_error": "In our tests on 21 metals, its reflectance near 633 nm missed the measured one by 4 percentage points in the median, but by 19 to 28 in copper, TiN and AuAl₂, and in an earlier test by 38 in VN."}, "notes": ["The spectrum is that of independent particles, without local fields or spin–orbit coupling. The free electrons' damping isn't calculated, but taken as 0.1 eV. The transitions between bands are smeared by 0.1 eV, and their lifetimes, which would smooth peaks and dips, are left out.", "A reflectance is a flat surface's at normal incidence, and the colour is that of its mirror reflection in daylight. They and ε are means over polarisations. The film is free-standing and has that mean ε, and the sunlight is AM1.5G. The sphere is far smaller than the wavelength, and a value for a range is a mean over photon energy. The dip is the lowest clear local minimum from 390 to 750 nm, and its place is only rough.", "The lowest plasmon is taken as the first energy at which ε₁ rises through zero with an ε₂ under 2, or under 5 if that zero is sharp. The strongest peak of energy loss can lie far higher. Over 8 eV ε₁ often grazes zero, so the plasmon can be many eV wide, and another zero could have counted. Its energy hasn't been tested against measurement."], "structure": {"cell": {"a": 3.732}, "sites": [["Ni", "3c", 0, 0.5, 0.5], ["Zn", "1a", 0, 0, 0], ["C", "1b", 0.5, 0.5, 0.5]], "relaxed_in": "r²SCAN", "starting_structure": "a calculated one from the Materials Project"}, "values": {"unscreened_plasma_energy_of_free_electrons_eV": 3.68, "lowest_plasmon_eV": 16.33, "interband_onset_eV": null, "reflectance_percent": {"450 nm": 40, "550 nm": 47, "633 nm": 50, "650 nm": 50}, "permittivity_at_633_nm": {"ε1": 0.25, "ε2": 17}, "dip_in_reflectance": {"wavelength_nm": 390, "reflectance_percent": 30}, "interband_ε2": {"0.5 eV": 66, "0.75 eV": 50, "1 eV": 36, "1.25 eV": 15, "1.5 eV": 11, "2 eV": 16, "3 eV": 6.9, "5 eV": 8.9}, "colour_CIELAB": {"L*": 75, "a*": -2, "b*": 8, "C*": 8}, "sunlight_absorbed_by_an_opaque_piece_percent": 45, "daylight_through_a_10_nm_film_percent": 32, "absorption_of_a_small_sphere_in_water_um2_per_um3": {"400 to 700 nm": 22, "700 to 1350 nm": 8.0}, "mean_interband_ε2_from_800_to_2500_nm": 33}, "ground_state": {"method": "r²SCAN", "program": "dft", "energy_above_hull_meV_per_atom": 108, "magnetic_order": "none"}, "notes_on_the_results": {"notes": ["The mean ε₁ first rises through zero at 1.55 eV, but with an ε₂ of 12 that is too damped to count as a plasmon. The lowest zero that is sharp, or has little loss, is the plasmon at 16.33 eV.", "Up to 8 eV, the mean ε₂ of the transitions between bands has local peaks of 17 at 1.9 eV, 9.3 at 3.5 eV, 11 at 4.7 eV and 5.9 at 7.4 eV. It is already over 1 at 0.3 eV, the lowest energy that is looked at, so no onset is given. A clear window, in which it stays under 1 just above the plasmon, is looked for only where the plasmon lies under 5 eV.", "Between 0.5 and 5 eV, a small sphere of it in water absorbs with its most prominent peak at 2.95 eV, where its cross-section for each volume is 32 μm² per μm³ and ε is 0.81 + 7.3i. By 5 eV that cross-section has risen further, to 47. The sphere's plasmon needs ε₁ near −3.5 and a small ε₂."]}, "run_times": {"this_property": ["r²SCAN single point with independent-particle optics (5 atoms, 1,024 k-points, 34 empty bands): 63 s on 4 vCPUs (AMD EPYC)."]}}